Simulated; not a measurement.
{"formula": "Pb3BiV3O12", "space_group": "Cc", "property": "relaxed structure and ground state", "method": {"name": "BLYP", "program": "dft", "in_general": "The crystal is relaxed with density functional theory in a plane-wave PAW code, using BLYP, a GGA functional, with spin. DFT starts from a learned potential's guess (PET-MAD or PET-OMat) where that lies near the starting structure, and from the starting structure too where the guess goes far. A few collinear magnetic orders are tried wherever a moment survives, and the relaxation keeps the starting symmetry unless such an order lowers it. All this is at 0 K, for perfectly ordered crystals, without zero-point energy, spin–orbit coupling, a Hubbard U or long-range dispersion forces.", "caveats": ["Spin–orbit coupling, which is left out, may narrow this gap. In our tests on 266 insulators with bismuth, pooled over methods from PBE and r²SCAN to hybrids and G₀W₀, it took 0.45 eV off the gap in the median, and up to 1.7.", "The real crystal is cubic, with Pb and Bi mixed on one site. This is an ordered model of it."]}, "structure": {"cell": {"a": 11.187, "b": 15.838, "c": 9.666, "beta": 125.36}, "sites": [["Pb", "4a", 0, 0.0006, 0], ["Pb", "4a", 0.0882, 0.415, 0.3341], ["Pb", "4a", 0.084, 0.2492, 0.6612], ["Bi", "4a", 0.3452, 0.1587, 0.3346], ["V", "4a", 0.2537, 0.3725, 0.0879], ["V", "4a", 0.3164, 0.0628, 0.958], ["V", "4a", 0.444, 0.3097, 0.7014], ["O", "4a", 0.0508, 0.1201, 0.1768], ["O", "4a", 0.0727, 0.3469, 0.9158], ["O", "4a", 0.1562, 0.0801, 0.7637], ["O", "4a", 0.2589, 0.3298, 0.5633], ["O", "4a", 0.2601, 0.4063, 0.261], ["O", "4a", 0.2861, 0.0772, 0.1159], ["O", "4a", 0.3136, 0.4536, 0.025], ["O", "4a", 0.3622, 0.2829, 0.1446], ["O", "4a", 0.3807, 0.0408, 0.4746], ["O", "4a", 0.446, 0.1312, 0.9843], ["O", "4a", 0.4751, 0.2077, 0.6586], ["O", "4a", 0.4915, 0.32, 0.905]], "relaxed_in": "BLYP", "starting_structure": "a calculated one from the Materials Project", "before_relaxation": {"space_group": "Cc", "cell": {"a": 11.003, "b": 15.57, "c": 9.503, "beta": 125.3}, "sites": [["Pb", "4a", 0, 0.0002, 0], ["Pb", "4a", 0.0864, 0.4191, 0.3472], ["Pb", "4a", 0.0964, 0.2487, 0.6815], ["Bi", "4a", 0.3428, 0.1626, 0.3451], ["V", "4a", 0.2538, 0.3735, 0.096], ["V", "4a", 0.3171, 0.0626, 0.9686], ["V", "4a", 0.4443, 0.3114, 0.7163], ["O", "4a", 0.055, 0.116, 0.1949], ["O", "4a", 0.0702, 0.3467, 0.9161], ["O", "4a", 0.1553, 0.0787, 0.7672], ["O", "4a", 0.2532, 0.3279, 0.5711], ["O", "4a", 0.2575, 0.405, 0.2728], ["O", "4a", 0.2792, 0.0784, 0.1244], ["O", "4a", 0.314, 0.4598, 0.0364], ["O", "4a", 0.3662, 0.2824, 0.1552], ["O", "4a", 0.3874, 0.0427, 0.491], ["O", "4a", 0.4486, 0.1339, 0.9962], ["O", "4a", 0.4806, 0.208, 0.675], ["O", "4a", 0.4862, 0.3248, 0.9222]]}}, "values": {"volume_Å3_per_atom": 18.38, "density_g_per_cm3": 5.59, "formation_energy_eV_per_atom": -2.096, "band_gap_eV": 2.66, "least_direct_gap_eV": 2.75, "magnetic_order": "none"}, "notes_on_the_results": {"notes": ["Relaxed Pb₃BiV₃O₁₂: space group Cc, 38 atoms in the primitive cell, 18.38 Å³ per atom, 5.59 g/cm³", "Neighbours: Pb1 has 6 O at 2.35 to 2.99 Å. Pb2 and Pb3 have 6 O (3 at 2.33 to 2.45 and 3 at 2.80 to 2.97 Å). Bi has 6 O (3 at 2.19 to 2.23 and 3 at 2.69 to 2.78 Å) [BiO₃ trigonal pyramid]. V1, V2 and V3 have 4 O at 1.71 to 1.77 Å [VO₄ tetrahedron]. O1, O8 and O11 have 1 V at 1.74 to 1.75 Å, 1 Pb at 2.39 to 2.45 Å (V–O–Pb 132 to 135°) and 1 Bi at 2.69 to 2.78 Å. O2, O6 and O9 have 1 V at 1.76 to 1.77 Å, 1 Bi at 2.19 to 2.23 Å (V–O–Bi 143 to 145°) and 1 Pb at 2.94 to 2.97 Å. O3, O4, O5, O7, O10 and O12 have 1 V at 1.71 to 1.72 Å and 2 Pb (1 at 2.33 to 2.46 and 1 at 2.75 to 2.99 Å). The shortest Bi–V distance is 3.76 Å and Pb–V 3.81 Å.", "Formation energy: −2.096 eV per atom, from fcc Pb (space group Fm-3m), rhombohedral Bi (space group R-3m), bcc V (space group Im-3m) and O₂ molecules.", "Magnetism: no moments survive from a start with parallel spins.", "Band gap (BLYP): 2.66 eV, indirect, from the zone-boundary point k = (1, 0, −0.5) to the zone-boundary point k = (0, 1, 0). The least direct gap is 2.75 eV, at a point near k = (0.02, 1, −0.4). Spin–orbit coupling, which is left out, may narrow this gap. In our tests on 266 insulators with bismuth, pooled over methods from PBE and r²SCAN to hybrids and G₀W₀, it took 0.45 eV off the gap in the median, and up to 1.7. Here k is in the reciprocal axes of the conventional cell."]}, "run_times": {"this_calculation": ["The learned potential PET-OMat, first guess at the structure, which DFT may not use (38 atoms): 11 s on 4 vCPUs (AMD EPYC).", "BLYP single point, 2 runs (38 atoms): 20 s (3×3×3 k-mesh, spin-polarised) and 28 s (60 k-points) on 16 vCPUs (AMD EPYC).", "BLYP relaxation (38 atoms, 3×3×3 k-mesh, 8 steps): 23 s on 16 vCPUs (AMD EPYC).", "BLYP single point with band energies, 3 runs (38 atoms, 16 k-points): from 16 s (bands at 15 k-points) to 30 s (bands at 56 k-points) on 16 vCPUs (AMD EPYC), summing to 71 s.", "Together these used 39 vCPU-minutes."]}}